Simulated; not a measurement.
{"formula": "AlCrSbO6", "space_group": "P4_2nm", "property": "refractive index and optical absorption", "method": {"name": "r²SCAN+U by independent particles, moved to HSE06's gap, without excitons, local fields, phonons or spin–orbit coupling", "program": "dft", "known_error": "We have no test on magnets, and in our tests on 54 other crystals with direct gaps over 1.2 eV, it missed the refractive index measured below the gap by 3% on average."}, "notes": ["The onsets share the error of HSE06's gap. In our tests on 44 magnetic insulators of 3d metals, HSE06 missed the measured gap, mostly an edge of absorption, by 0.7 eV on average, and was usually too wide.", "The remaining notes are on the crystal's structure and ground state.", "r²SCAN+U can choose the wrong magnetic order, or give one to a crystal that really has none."], "caution": "Some of these results are doubtful; see the notes after them.", "structure": {"cell": {"a": 4.482, "c": 8.913}, "sites": [["Al", "2a", 0, 0, 0], ["Cr", "2a", 0, 0, 0.3313], ["Sb", "2a", 0, 0, 0.6642], ["O", "4c", 0.1893, 0.1893, 0.1632], ["O", "4c", 0.1998, 0.1998, 0.8365], ["O", "4c", 0.2001, 0.2001, 0.494]], "relaxed_in": "r²SCAN+U (U = 1 eV on Cr)", "starting_structure": "a calculated one from the Alexandria database"}, "values": {"refractive_index_at_long_wavelengths": 2.24, "electronic_permittivity": 5.0, "refractive_index_at_589_nm": 2.52, "refractive_index_at_589_nm_by_polarisation": {"across c": 2.49, "along c": 2.59}, "birefringence_at_long_wavelengths": 0.06, "birefringence_at_589_nm": 0.101, "abbe_number": null, "onset_of_direct_absorption_at_1_per_μm_eV": 2.26, "onset_above_band_gap_eV": 0.19, "onset_of_direct_absorption_at_10_per_μm_eV": 2.31, "direct_absorption_at_589_nm_per_μm": 0, "efficiency_of_an_ideal_solar_cell_0.5_μm_thick_by_direct_absorption_percent": 15.7}, "ground_state": {"method": "r²SCAN+U", "program": "dft", "energy_above_hull_meV_per_atom": 21, "magnetic_order": "antiferromagnetic"}, "notes_on_the_results": {"notes": ["Every transition is moved up by 1.33 eV, which makes the least direct gap 2.24 eV, as in HSE06. The band gap in HSE06 is 2.07 eV, and without phonons nothing is absorbed between the two.", "The transition across r²SCAN+U's least direct gap is forbidden or nearly so: its Kane energy 2|p|²/m is under 0.01 eV. No transition at that point up to 3.0 eV higher has a mean Kane energy of 1 eV. But absorption is strong just above that gap, so the transition across the least direct gap doesn't describe the edge.", "The polarisations' onsets lie close together: their spread, from where one reaches 1 per μm to where all do, is 0.02 eV.", "Up to 9 eV, the mean ε₂, smoothed, has peaks of 1.8 at 2.4 eV, 4.3 at 3.3 eV, 3.9 at 6.1 eV and 5.0 at 7.0 eV.", "The mean index rises by 0.0391 from 656 to 486 nm, for an Abbe number of 39.0, which doesn't count, since the crystal absorbs at or near those wavelengths.", "Sunlight (AM1.5G) offers 13.0 mA/cm² above the band gap of 2.07 eV, of which a film 500 nm thick on a mirror, with no reflection at its front, absorbs 9.7 by direct transitions. With only the radiative loss of a perfect absorber with that gap, a film's efficiency would be 15.7%. That is as uncertain as the absorption near the edge.", "The shift exceeds the gap that it corrects, so the strength of the absorption near the edge is uncertain. Where that absorption is strong, the index is uncertain too, even at long wavelengths. In a magnet one shift for all transitions is crude, and those within an ion's own shell, which colour many such crystals, are missing. If p, d or f levels of Sb form a band edge, spin–orbit coupling mixes them, which can brighten a weak or forbidden transition, though not one that parity forbids.", "The remaining notes are on the crystal's structure and ground state.", "In our tests on oxides of tetravalent or pentavalent Cr, so narrow a gap in r²SCAN with a U was typically a quarter of HSE06's. So it may be several times too narrow, though the only one that we could set against measurement was too wide."]}, "run_times": {"this_property": ["HSE06 single point with band energies (36 atoms, 32 k-points, bands at 6 k-points, spin-polarised): 3.2 min on 16 vCPUs (AMD EPYC).", "r²SCAN+U single point with independent-particle optics, 2 runs (36 atoms, 144 k-points, spin-polarised): 83 s (1 k-point for the optics, 64 empty bands) and 65 min (108 empty bands) on 16 vCPUs (AMD EPYC).", "Together these used 19 vCPU-hours."]}}